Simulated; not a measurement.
{"formula": "Rh2InSn", "space_group": "P4/mmm", "property": "relaxed structure and formation energy", "method": {"name": "r²SCAN", "program": "dft", "known_error": "On alloys and other crystals with few anions or none in our tests, it missed measured formation enthalpies by 0.05 eV per atom and volumes by 1.5% on average. Its competing phases and elements may have used any of our builds. Put on one zero, their energies agreed within 0.13 meV per atom in nine of ten, but about one magnetic run in fifty ended in another state."}, "notes": ["A learned potential took the relaxation's first steps, and DFT finished it. No distortion of lower symmetry was looked for, except any that an order of spins or orbitals brings, so the crystal may be unstable against one.", "The values with spin–orbit coupling rest on a further run, with no atom moved. All the others leave it out.", "The hull is built from a list of measured and predicted phases of these elements, in the same method. Most of those were relaxed by a learned potential and then loosely by DFT, which in a few left the potential's cell as it was.", "In our tests the cohesive energies of 22 transition metals missed by 0.4 eV per atom on average, and a compound carries its elements' errors in proportion.", "The states at the Fermi level are averaged over about 0.1 eV.", "The formation energy is relative to fcc Rh, tetragonal In and grey Sn.", "Our list of phases has no other structure of this formula, so none was compared.", "r²SCAN puts grey tin, the reference for Sn, about 0.1 eV per atom too far below white tin, the metal (against the real difference in Mehl et al., arXiv:2010.07168). So a metal's formation energy can be about 0.1 eV too high for each Sn atom, as our fit to measured intermetallics also finds, with a wide scatter. That changes its energy above the hull only where elemental Sn is a competing phase."], "structure": {"cell": {"a": 4.373, "c": 3.486}, "sites": [["Rh", "2e", 0, 0.5, 0.5], ["In", "1a", 0, 0, 0], ["Sn", "1c", 0.5, 0.5, 0]], "relaxed_in": "r²SCAN", "before_relaxation": {"source": "a calculated one from the Alexandria database", "space_group": "P4/mmm", "cell": {"a": 4.431, "c": 3.5}, "sites": [["Rh", "2e", 0, 0.5, 0.5], ["In", "1a", 0, 0, 0], ["Sn", "1c", 0.5, 0.5, 0]]}}, "values": {"formation_energy_eV_per_atom": -0.419, "energy_above_hull_meV_per_atom": 83, "cohesive_energy_eV_per_atom": 4.55, "band_gap_eV": 0.0, "states_at_fermi_level_per_eV_per_atom": 0.44, "unenhanced_sommerfeld_coefficient_mJ_per_K2_per_mol_of_atoms": 1.05, "density_g_per_cm3": 10.94, "volume_Å3_per_atom": 16.67, "magnetic_order": "none", "formation_energy_with_spin_orbit_eV_per_atom": -0.415, "band_gap_with_spin_orbit_eV": 0.0, "states_at_fermi_level_with_spin_orbit_per_eV_per_atom": 0.45, "dimensions_of_bonding": 3, "is_polar": false, "nearest_neighbours_Å": {"Rh–In": 2.8, "Rh–Sn": 2.8}, "neighbours": {"Rh": "4 In at 2.80 Å, 4 Sn at 2.80 Å and 4 Rh at 3.09 Å", "In": "8 Rh at 2.80 Å and 4 Sn at 3.09 Å", "Sn": "8 Rh at 2.80 Å and 4 In at 3.09 Å"}, "shortest_distances_of_other_pairs_Å": {"In–In": 3.49, "Sn–Sn": 3.49}, "lowest_mixture_of_other_formulas": [{"formula": "RhIn", "space_group": "Pm-3m", "share_of_atoms": 0.5, "formation_energy_eV_per_atom": -0.515, "structure_is_from": "the Materials Project"}, {"formula": "RhSn", "space_group": "Pnma", "share_of_atoms": 0.5, "formation_energy_eV_per_atom": -0.488, "structure_is_by_analogy": true}], "energy_above_that_mixture_meV_per_atom": 83}, "notes_on_the_results": {"notes": ["The RhSn in the mixture lies 27 meV per atom below a measured form, which is in space group P2_13 (COD 1538742).", "No lower state came from starting with parallel spins."]}, "run_times": {"relaxation_and_ground_state": ["The learned potential PET-MAD, first guess at the structure, which DFT may not use (4 atoms): 15 s on 4 vCPUs (Intel Xeon).", "r²SCAN single point, 4 runs (4 atoms): from 4 s (128 k-points, spin-polarised) to 8 s (448 k-points, spin-polarised, light settings) on 4 vCPUs (Intel Xeon), summing to 22 s.", "r²SCAN relaxation (4 atoms, 588 k-points, 6 steps): 9 s on 4 vCPUs (Intel Xeon).", "r²SCAN relaxation (4 atoms, 3,146 k-points, 6 steps): 13 s on 16 vCPUs (Intel Xeon).", "r²SCAN single point with band energies (4 atoms, 686 k-points, bands at 312 k-points): 12 s on 4 vCPUs (Intel Xeon).", "r²SCAN single point with density of states (4 atoms, 2,873 k-points): 24 s on 4 vCPUs (Intel Xeon).", "r²SCAN+SOC single point with density of states (4 atoms, 2,873 k-points): 18 s on 16 vCPUs (Intel Xeon).", "Together these used 14 vCPU-minutes."]}}